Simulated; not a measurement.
{"formula": "Cs3TaSe4", "space_group": "Pnma", "property": "electric field gradients and quadrupole couplings", "method": {"name": "r²SCAN+rVV10", "program": "dft", "known_error": "In our tests on 74 crystals, 83 quadrupole couplings of various elements lay typically 10% from the measured ones, and within 25% four times in five, though small ones can be far off."}, "notes": ["The gradients are for atoms at rest. Vzz is the tensor's principal value of largest size. A coupling is the size of eQVzz/h, for the isotope's tabulated quadrupole moment Q (Stone, IAEA, INDC(NDS)-0833, 2021). A site's number counts its element's sites in the structure's order.", "Spin–orbit coupling is left out, which can move the gradients at and beside Ta. In our tests it moved some heavy elements' by next to nothing, and Bi's in Bi₂Se₃ by over half.", "The remaining notes are on the crystal's structure and ground state.", "The gap in r²SCAN+rVV10 is typically 20 to 30% too narrow, by our tests."], "structure": {"cell": {"a": 10.24, "b": 11.835, "c": 10.239}, "sites": [["Cs", "4c", 0.1452, 0.25, 0.093], ["Cs", "8d", 0.0461, 0.5397, 0.2931], ["Ta", "4c", 0.2203, 0.25, 0.5201], ["Se", "4c", 0.0033, 0.25, 0.4305], ["Se", "4c", 0.2059, 0.25, 0.7531], ["Se", "8d", 0.1675, 0.5825, 0.9527]], "relaxed_in": "r²SCAN+rVV10", "starting_structure": "a calculated one from the Open Quantum Materials Database"}, "values": {"sites": {"Cs1": {"Vzz_1e21_V_per_m2": 7.35, "asymmetry": 0.43, "Vzz_axis": "along b", "isotope": "133Cs", "quadrupole_coupling_size_MHz": 0.609, "highest_NQR_line_MHz": 0.128}, "Cs2": {"Vzz_1e21_V_per_m2": 5.21, "asymmetry": 0.41, "Vzz_axis": "at 77° to its shortest bond (to Se)", "isotope": "133Cs", "quadrupole_coupling_size_MHz": 0.432, "highest_NQR_line_MHz": 0.091}, "Ta": {"Vzz_1e21_V_per_m2": -2.95, "asymmetry": 0.62, "isotope": "181Ta", "quadrupole_coupling_size_MHz": 226, "highest_NQR_line_MHz": 46.6}, "Se1": {"Vzz_1e21_V_per_m2": -0.42, "asymmetry": 0.54}, "Se2": {"Vzz_1e21_V_per_m2": -1.33, "asymmetry": 0.65}, "Se3": {"Vzz_1e21_V_per_m2": -1.56, "asymmetry": 0.67}}}, "ground_state": {"method": "r²SCAN+rVV10", "program": "dft", "energy_above_hull_meV_per_atom": 0, "magnetic_order": "none"}, "run_times": {"this_property": ["r²SCAN+rVV10 single point with electric field gradients (32 atoms, 36 k-points): 33 s on 16 vCPUs (AMD EPYC)."]}}